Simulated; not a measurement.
{"formula": "Ba2Cu(PO4)2", "space_group": "C2/m", "property": "altermagnetism and spin splitting", "method": {"name": "r²SCAN", "program": "dft", "known_error": "Its classing of a given order agreed with a second analysis for all 137 antiferromagnets in our tests, so it is as sure as the calculated order and structure."}, "notes": ["The remaining notes are on the crystal's structure and ground state.", "r²SCAN can choose the wrong magnetic order, or give one to a crystal that really has none."], "caution": "The crystal's structure or ground state is in some doubt; see the notes after the results.", "values": {"is_altermagnet": false, "largest_spin_moment_within_a_sphere_μB": 0.68}, "structure": {"cell": {"a": 12.2, "b": 5.144, "c": 6.895, "beta": 105.63}, "sites": [["Ba", "4i", 0.3262, 0, 0.2853], ["Cu", "2a", 0, 0, 0], ["P", "4i", 0.3673, 0, 0.7985], ["O", "4i", 0.2455, 0, 0.6582], ["O", "4i", 0.4538, 0, 0.6767], ["O", "8j", 0.1216, 0.2559, 0.0626]], "relaxed_in": "r²SCAN", "starting_structure": "a calculated one from the Materials Project"}, "ground_state": {"method": "r²SCAN", "program": "dft", "energy_above_hull_meV_per_atom": 0, "magnetic_order": "antiferromagnetic"}, "notes_on_the_results": {"notes": ["In the calculated order, spins are opposed in all of the Cu–Cu pairs at 5.14 Å and in half at 6.62 Å. The real crystal's pattern can be another.", "It isn't an altermagnet, since a translation takes one spin's atoms to the other's, which makes the two spins' bands the same at every k-point. None of the orders that were searched is one.", "The remaining notes are on the crystal's structure and ground state.", "Without a U, the gap in r²SCAN of a compound with moments on an open d shell can be several times too narrow."]}}